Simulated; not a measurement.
{"formula": "Nb6RhSb", "space_group": "Pm-3", "property": "a calculation that gave no result", "of": {"calculation": "magnetocrystalline anisotropy", "settings": {"functional": "r2SCAN", "self-consistent": false}}, "method": {"name": "magnetocrystalline anisotropy, for the crystal as relaxed in r²SCAN", "program": "dft"}, "caution": "The crystal's structure or ground state is in some doubt; see the notes after the results.", "structure": {"cell": {"a": 5.217}, "sites": [["Nb", "6f", 0.2444, 0, 0.5], ["Rh", "1a", 0, 0, 0], ["Sb", "1b", 0.5, 0.5, 0.5]], "relaxed_in": "r²SCAN", "starting_structure": "a calculated one from the Open Quantum Materials Database"}, "ground_state": {"method": "r²SCAN", "program": "dft", "energy_above_hull_meV_per_atom": 93, "magnetic_order": "ferromagnetic"}, "notes_on_the_results": {"notes": ["No orbital moments are given, since the spins' response to spin–orbit coupling could not be solved. By its cubic symmetry the crystal has no anisotropy of second order.", "The remaining notes are on the crystal's structure and ground state.", "DFT often gives a metal weak moments that the real one lacks, so this one's may not be real."]}, "run_times": {"this_calculation": ["r²SCAN single point with force-theorem magnetic anisotropy, stopped by an error (8 atoms, 250 k-points, spin-polarised): 21 s on 16 vCPUs (Intel Xeon)."]}}